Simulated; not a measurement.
{"formula": "LiReO3", "space_group": "R3c", "property": "band gap", "method": {"name": "HSE06, without phonons or spin–orbit coupling", "program": "dft", "known_error": "In our one test on a magnet of a 4d or 5d metal HSE06's gap was about 2 eV wider than the measured one, and in 44 magnetic insulators of 3d metals it missed by 0.7 eV on average."}, "notes": ["Whether the gap is direct is judged in the zone of the magnetic cell, which is twice as large as the crystal's primitive cell and folds its bands.", "HSE06 with spin–orbit coupling isn't set up here for magnets.", "Spin–orbit coupling, which is left out, may change this gap.", "An atomic sphere holds only a third to three quarters of a 4d or 5d ion's spin.", "The remaining notes are on the crystal's structure and ground state.", "Without a U, r²SCAN can turn an insulating oxide or halide with moments into a metal.", "The magnetic orders were compared without spin–orbit coupling, which is strong on Re, and can change which is lowest.", "r²SCAN can give a metal moments that are too large, or that the real one lacks, and can choose the wrong order."], "caution": "Some of these results are doubtful; see the notes after them.", "values": {"band_gap_eV": 0.34, "gap_type": "indirect", "least_direct_gap_eV": 0.73, "band_gap_with_spin_orbit_eV": null, "sizes_of_the_largest_moments_within_atomic_spheres_μB": {"Re": 0.78}}, "structure": {"cell": {"a": 5.067, "c": 13.508}, "sites": [["Li", "6a", 0, 0, 0], ["Re", "6a", 0, 0, 0.2151], ["O", "18b", 0.0512, 0.3379, 0.295]], "relaxed_in": "r²SCAN", "starting_structure": "a calculated one from the Materials Project"}, "ground_state": {"method": "r²SCAN", "program": "dft", "energy_above_hull_meV_per_atom": 65, "band_gap_eV": 0.0, "band_gap_with_spin_orbit_eV": 0.0, "magnetic_order": "antiferromagnetic"}, "notes_on_the_results": {"notes": ["HSE06 can hold up moments and open a false gap in a compound of a 4d or 5d metal that is really a metal, as many ruthenates and molybdates are.", "The remaining notes are on the crystal's structure and ground state.", "In its magnetic order, a distortion strains the crystal by up to 0.4% and shifts atoms by up to 0.02 Å, which is averaged out in the structure that is given."]}, "run_times": {"this_property": ["HSE06 single point with band energies, 2 runs (20 atoms, 72 k-points, spin-polarised): 1.8 min (bands at 5 k-points) and 2.2 min (bands at 10 k-points) on 16 vCPUs (AMD EPYC).", "PBEsol+U single point, 4 runs (20 atoms, 18 k-points, spin-polarised): 11 to 15 s each on 4 vCPUs (AMD EPYC), summing to 51 s.", "PBEsol+U search for the lowest filling of the orbitals (20 atoms, 18 k-points, spin-polarised, light settings): 72 s on 4 vCPUs (AMD EPYC).", "PBEsol+U single point (20 atoms, 18 k-points, spin-polarised): 16 s on 4 vCPUs (AMD EPYC).", "HSE06 single point with band energies (20 atoms, 72 k-points, bands at 10 k-points, spin-polarised): 8.5 min on 16 vCPUs (AMD EPYC).", "Together these used 3.5 vCPU-hours."]}}